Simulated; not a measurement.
{"property": "core-level binding energies and their shifts (XPS)", "surface": "bare Cu(111)", "species": "IMe (1,3-dimethylimidazol-2-ylidene), adsorbed whole. 1 of its C is bonded to 1 Cu of the surface.", "structure_from": "r²SCAN+rVV10 in our DFT code relaxed it, after a search with a learned potential. It's the lowest structure found in which the adsorbate stays whole, and its reactions, which may lead lower, weren't searched for. In that functional it lies at -1.76 eV from the clean slab and the free adsorbate.", "series": ["Core levels after adsorption of IMe on the close-packed faces of bare metals, changing the metal", "Core levels after adsorption of IMe on the metals, nitrides and oxides that meet in selective deposition, changing the surface"], "slab": "The slab was cut from the bulk crystal, with 4 atomic layers. The lowest 2 are held at the bulk's places. Here its cell has 64 Cu, 5 C, 2 N and 8 H in all, on 0.88 nm², which makes 1.14 of the added species per nm².", "definition": "A binding energy is the energy that takes one electron out of that atom's core shell, with the other electrons relaxed and the nuclei held, as in the main line of an X-ray photoelectron spectrum (XPS). It counts from the Fermi level. For a shift from a gas, the clean face's work function is added. A shift is this line less the other, so that a positive one is a higher binding energy. Its initial-state part is the change in the depth of the shell's Kohn–Sham level without a hole, and its final-state part is the rest, which is negative where the hole is better screened. Satellites, multiplets and vibrations are left out.", "method": "Plane-wave PAW DFT in VASP 6.6.1, in r²SCAN, RPBE and PBEsol, all on that one structure, with a cutoff of 450 eV, real-space projectors, Gaussian smearing of 0.15 eV, a shifted 4×4 mesh, and the Coulomb kernel cut off across the vacuum. The PAW files are Cu, C, N_GW and H. Each energy is the difference of two self-consistent total energies, with and without the hole (ΔSCF). The hole is spherical and has no spin, and the rest of the core is frozen. The runs have no spin. The electron goes to the Fermi level. Our own classical correction, for a charge and its mirror image with the calculated dipole, takes out the repulsion of the hole's periodic images. Charges are Bader's, from critic2, and count the hole's own. They're only a rough guide to a shift, since a hole makes its atom's basin swell, and the border between two atoms of one element moves easily. So a species' gain of Bader electrons overstates what the hole draws from the slab, most of all where its atom is bonded to the surface. A bond here is a distance within about 0.4 Å of the sum of two covalent radii.", "scale": "The calculation gives only differences, so each functional is made to match one measured line of each element, which no shift depends on: C 1s at 290.84 eV in CH4 gas (as given by Wang and Chong, 2025); N 1s at 405.52 eV in NH3 gas (as given by Jana and Herbert, 2023); Cu 2p3/2 at 932.7 eV from the Fermi level in copper (as given by the X-Ray Data Booklet).", "known_errors": "Our lab check was on faces of metals, clean and with atoms or small molecules. r²SCAN missed 19 measured shifts of the substrate's own top atoms by 0.07 eV on average, or 20% of their mean size (RPBE by 0.06 eV and PBEsol by 0.06 eV), and by 0.1 at most, and had the right sign in 15 of the 15 of 0.2 eV or more. It missed 34 binding energies by 0.20 eV on average, or 0.05% (RPBE by 0.26 eV and PBEsol by 0.27 eV), and by 0.7 at most. In a change of those from one species or surface to another it missed by 0.29 eV, or 23% of the changes' mean size. That met our own marks. It had no case like this one, with such a species on this sort of substrate, so these values' errors may be larger. On the molecules by which we chose the PAW files, r²SCAN's shifts differed on average from those of all-electron PySCF, whose whole core relaxes, by 0.05 eV for C (1%; 10 molecules; 0.03 eV in the final-state part alone), 0.04 eV for N (1%; 8 molecules; 0.02 eV in the final-state part alone) and 0.09 eV for Cu (16%; 3 molecules; 0.10 eV in the final-state part alone). In tests on Al, Cu or Ru, a line moved by 0.02 eV on average and 0.07 at most with the holes twice as far apart, at the same coverage (6 holes, in PBEsol); by 0.01 eV on average and 0.02 at most with a finer k-mesh (6 holes, in PBEsol); by 0.04 eV on average and 0.14 at most with a cutoff of 600 eV and exact projectors (6 holes, in r²SCAN). At the top of a tall species the holes' distance moved one by 0.11 eV. No thicker slab of a metal was tested. No shift of a surface species from a free molecule was checked against measurements, and such a one also has the error of the face's vacuum level. The lines are for this coverage, and include the field of the species in the other cells. In three PBEsol tests outside metals, a quarter of the coverage moved a line by 0.14 to 0.37 eV, or 14 to 27% of the species' change to the vacuum level. A line also depends on its structure: bonds 0.02 Å shorter moved one molecule's Hf 4f by 0.22 eV.", "substrate": {"about": "Its own lines are of a hole in a supercell of 64 atoms of the bulk crystal, at the slab's calculated lattice. The scales' crystals have lattices of their own, so even a pure metal's line can differ a little from the one that sets its scale.", "binding_energy_eV": {"Cu 2p3/2": {"r²SCAN": 932.8, "RPBE": 932.81, "PBEsol": 932.81}}, "clean_face's_work_function_eV": {"r²SCAN": 4.85, "RPBE": 4.61, "PBEsol": 4.92}, "work_function_with_the_species_in_r²SCAN_eV": 2.83}, "lines": [{"line": "C 1s", "atom": "C1", "which_is": "C in IMe, bonded to 2 N, and to Cu of the surface", "atoms_like_it_with_itself": 1, "bond_lengths_ang": {"N": [1.37, 1.37], "surface Cu": [1.98]}, "height_over_the_clean_face's_outermost_heavy_atom_ang": 2.3, "binding_energy_eV": {"r²SCAN": 285.74, "RPBE": 285.66, "PBEsol": 285.83}, "shifts": [{"from": "free IMe's C bonded to 2 N", "eV": {"r²SCAN": 0.55, "RPBE": 0.32, "PBEsol": 0.56}, "initial-state_part_in_r²SCAN_eV": 3.27, "final-state_part_in_r²SCAN_eV": -2.72}], "in_r²SCAN": {"bader_charge_without_and_with_the_hole_e": [0.81, -0.14], "species'_gain_of_bader_electrons_with_the_hole": 0.84, "correction_for_the_hole's_images_already_included_eV": -0.02}}, {"line": "N 1s", "atom": "N2", "which_is": "N in IMe, bonded to 3 C", "atoms_like_it_with_itself": 2, "bond_lengths_ang": {"C": [1.37, 1.37, 1.45]}, "height_over_the_clean_face's_outermost_heavy_atom_ang": 3.2, "doubt": "With a hole in every cell the work function is under 2 eV, so the species probably draws too many electrons. In one such test, putting the holes twice as far apart cut those by 30%, and the line by 0.11 eV.", "binding_energy_eV": {"r²SCAN": 401.0, "RPBE": 400.94, "PBEsol": 401.04}, "shifts": [{"from": "free IMe's N bonded to 3 C", "eV": {"r²SCAN": 0.05, "RPBE": -0.17, "PBEsol": 0.0}, "initial-state_part_in_r²SCAN_eV": 2.36, "final-state_part_in_r²SCAN_eV": -2.31}], "in_r²SCAN": {"bader_charge_without_and_with_the_hole_e": [-1.33, -1.22], "species'_gain_of_bader_electrons_with_the_hole": 0.7, "correction_for_the_hole's_images_already_included_eV": -0.05}}, {"line": "C 1s", "atom": "C3", "which_is": "C in IMe, bonded to 3 H and N", "atoms_like_it_with_itself": 2, "bond_lengths_ang": {"H": [1.09, 1.09, 1.1], "N": [1.45]}, "height_over_the_clean_face's_outermost_heavy_atom_ang": 2.8, "doubt": "With a hole in every cell the work function is under 2 eV, so the species probably draws too many electrons. In one such test, putting the holes twice as far apart cut those by 30%, and the line by 0.11 eV.", "binding_energy_eV": {"r²SCAN": 286.26, "RPBE": 286.21, "PBEsol": 286.13}, "shifts": [{"from": "free IMe's C bonded to 3 H and N", "eV": {"r²SCAN": -0.64, "RPBE": -0.85, "PBEsol": -0.68}, "initial-state_part_in_r²SCAN_eV": 1.78, "final-state_part_in_r²SCAN_eV": -2.42}], "in_r²SCAN": {"bader_charge_without_and_with_the_hole_e": [0.3, -0.79], "species'_gain_of_bader_electrons_with_the_hole": 0.48, "correction_for_the_hole's_images_already_included_eV": -0.05}}, {"line": "C 1s", "atom": "C4", "which_is": "C in IMe, bonded to H, C and N", "atoms_like_it_with_itself": 2, "bond_lengths_ang": {"H": [1.08], "C": [1.35], "N": [1.37]}, "height_over_the_clean_face's_outermost_heavy_atom_ang": 4.5, "doubt": "With a hole in every cell the work function is under 2 eV, so the species probably draws too many electrons. In one such test, putting the holes twice as far apart cut those by 30%, and the line by 0.11 eV. The hole draws much of an electron from the slab, although it lies over 4 Å above the surface. That state may be weak in a spectrum, whose main line would then lie higher.", "binding_energy_eV": {"r²SCAN": 286.18, "RPBE": 286.09, "PBEsol": 286.14}, "shifts": [{"from": "free IMe's C bonded to H, C and N", "eV": {"r²SCAN": 0.15, "RPBE": -0.09, "PBEsol": 0.1}, "initial-state_part_in_r²SCAN_eV": 2.12, "final-state_part_in_r²SCAN_eV": -1.97}], "in_r²SCAN": {"bader_charge_without_and_with_the_hole_e": [0.47, -0.83], "species'_gain_of_bader_electrons_with_the_hole": 0.74, "correction_for_the_hole's_images_already_included_eV": -0.07}}, {"line": "Cu 2p3/2", "atom": "Cu5", "which_is": "surface Cu bonded to 9 Cu, and to C of the species", "atoms_like_it_with_itself": 1, "bond_lengths_ang": {"Cu": "2.56 to 2.76", "species C": [1.98]}, "height_over_the_clean_face's_outermost_heavy_atom_ang": 0.4, "binding_energy_eV": {"r²SCAN": 932.8, "RPBE": 932.81, "PBEsol": 932.82}, "shifts": [{"from": "the substrate's own line", "eV": {"r²SCAN": 0.0, "RPBE": 0.0, "PBEsol": 0.01}, "initial-state_part_in_r²SCAN_eV": 0.24, "final-state_part_in_r²SCAN_eV": -0.24}], "in_r²SCAN": {"bader_charge_without_and_with_the_hole_e": [0.15, 0.64], "correction_for_the_hole's_images_already_included_eV": 0.0}}], "agreement_of_the_functionals": {"shifts_whose_sign_they_agree_on": 2, "shifts_whose_sign_they_disagree_on": 0, "other_shifts_within_0.1_eV_of_zero_in_one_or_more": 3, "their_mean_span": "0.18 eV, or 66% of the shifts' mean size"}, "clean_face's_top_atoms'_binding_energies_in_r²SCAN_eV": ["Cu bonded to 9 Cu, 0.0 Å deep: 932.48", "Cu bonded to 12 Cu, 2.0 Å deep: 932.77"], "structure": {"about": "In Å, with z along the outward normal. The atoms with lines are numbered, and the rest of the species and the slab's nearest atoms follow.", "cell_ang": [[10.07, 0.0, 0.0], [-5.035, 8.721, 0.0], [0.0, 0.0, 22.0]], "atoms": ["C1 0.00 0.00 0.00", "N2 -0.46 -0.96 0.85", "C3 -1.04 -2.24 0.48", "C4 -0.31 -0.60 2.17", "Cu5 0.01 0.00 -1.98", "C 1.04 2.24 0.49", "N 0.45 0.97 0.86", "C 0.27 0.62 2.17", "H 0.32 2.87 -0.04", "H 1.38 2.74 1.39", "H 1.91 2.07 -0.17", "H 0.56 1.26 2.98", "H -0.62 -1.24 2.98", "H -1.35 -2.76 1.39", "H -1.93 -2.08 -0.15", "H -0.32 -2.85 -0.06", "Cu 1.28 2.19 -2.40", "Cu -1.26 -2.19 -2.40", "Cu -1.26 2.19 -2.35", "Cu 1.29 -2.19 -2.36", "Cu 2.54 -0.01 -2.34", "Cu -2.52 0.00 -2.34", "Cu -1.21 0.70 -4.32", "Cu 1.26 0.70 -4.33", "Cu 0.02 -1.44 -4.34", "Cu -5.03 -4.35 -2.36", "Cu 5.05 4.35 -2.37", "Cu -3.78 -2.19 -2.35", "Cu 3.79 2.18 -2.36", "Cu 2.53 4.36 -2.38"]}, "run_times": ["the ground state of a slab in VASP, in PBEsol and then RPBE and then r²SCAN (79 atoms): 1,517 s on 16 vCPUs (Intel Xeon).", "a core hole of a slab in VASP, in PBEsol and then RPBE and then r²SCAN, 5 runs (79 atoms): 1,707 to 3,126 s each on 16 vCPUs (AMD EPYC)."]}